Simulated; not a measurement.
{"formula": "CsIO3", "space_group": "R3m", "property": "electronic permittivity and Born charges", "method": {"name": "HSE06 perturbation theory, with the ions held, on the structure from r²SCAN", "program": "dft", "known_error": "In our tests of HSE06 on 19 crystals without moments, the electronic permittivity was typically 2% from the measured one, and at worst 35% too low."}, "notes": ["The indices and the reflectance, at normal incidence, hold well below the gap and above the vibrations, and the polarisability is by Clausius and Mossotti's relation. A single permittivity is a mean over directions, and the single index and the reflectance follow from the mean electronic permittivity. The principal indices are listed lowest first, and the birefringence is their spread.", "Tensors have x along a and y in the plane of a and b, and a Born tensor is that of the atom at its site's listed position, with a row for each direction of the field.", "The structure's stability wasn't tested in HSE06.", "The values leave out spin–orbit coupling.", "The remaining notes are on the crystal's structure and ground state.", "The gap in r²SCAN is typically 20 to 30% too narrow, by our tests.", "With spin–orbit coupling a gap in r²SCAN is usually too narrow, so it needn't be nearer the real one than the gap without."], "structure": {"cell": {"a": 6.632, "c": 8.122}, "sites": [["Cs", "3a", 0, 0, 0], ["I", "3a", 0, 0, 0.4823], ["O", "9b", 0.1399, 0.8601, 0.3787]], "relaxed_in": "r²SCAN", "starting_structure": "a calculated one from the Open Quantum Materials Database"}, "values": {"electronic_permittivity": 3.07, "refractive_index": 1.75, "principal_refractive_indices": [1.677, 1.787, 1.787], "birefringence": 0.111, "reflectance_below_the_gap": 0.075, "electronic_polarisability_Å3_per_formula_unit": 10.0, "electronic_permittivity_tensor": [[3.19, 0, 0], [0, 3.19, 0], [0, 0, 2.81]], "born_charges_e": [{"site": "Cs", "mean": 1.36, "tensor": [[1.37, 0, 0], [0, 1.37, 0], [0, 0, 1.32]]}, {"site": "I", "mean": 3.23, "tensor": [[3.65, 0, 0], [0, 3.65, 0], [0, 0, 2.4]]}, {"site": "O", "mean": -1.53, "tensor": [[-2.0, 0.56, 0.72], [0.56, -1.35, -0.42], [0.19, -0.11, -1.24]]}]}, "ground_state": {"method": "r²SCAN", "program": "dft", "energy_above_hull_meV_per_atom": 0, "magnetic_order": "none"}, "run_times": {"this_property": ["HSE06 single point (5 atoms, 3×3×3 k-mesh): 3 s on 16 vCPUs (AMD EPYC).", "HSE06 DFPT permittivity and Born charges with their ground state (5 atoms, 3×3×3 k-mesh, further k-points of its own for the field's response): 24 s on 16 vCPUs (AMD EPYC).", "Together these used 7.2 vCPU-minutes."]}}